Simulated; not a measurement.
{"formula": "NiScF5", "space_group": "C2/c", "property": "refractive index and optical absorption", "method": {"name": "r²SCAN+U by independent particles, moved to HSE06's gap, without excitons, local fields, phonons or spin–orbit coupling", "program": "dft", "known_error": "We have no test on magnets, and in our tests on 54 other crystals with direct gaps over 1.2 eV, it missed the refractive index measured below the gap by 3% on average."}, "notes": ["In a magnet one shift for all transitions is crude, and those within an ion's own shell, which colour many such crystals, are missing.", "The onsets share the error of HSE06's gap. In our tests on 44 magnetic insulators of 3d metals, HSE06 missed the measured gap, mostly an edge of absorption, by 0.7 eV on average, and was usually too wide.", "Coordinates of k are in the reciprocal axes of the conventional cell.", "The remaining notes are on the crystal's structure and ground state.", "In our tests on five chlorides and bromides, the gap in r²SCAN with a U was up to 1.5 eV too narrow. We have tested no fluoride, whose gap may be several eV too narrow.", "r²SCAN+U can choose the wrong magnetic order, or give one to a crystal that really has none."], "structure": {"cell": {"a": 8.583, "b": 6.365, "c": 7.179, "beta": 114.25}, "sites": [["Ni", "4a", 0, 0, 0], ["Sc", "4e", 0, 0.4524, 0.25], ["F", "4e", 0, 0.1243, 0.25], ["F", "8f", 0.0123, 0.3158, 0.9576], ["F", "8f", 0.2501, 0.4647, 0.3671]], "relaxed_in": "r²SCAN+U (U = 2.4 eV on Ni)", "starting_structure": "a calculated one from the Alexandria database"}, "values": {"refractive_index_at_long_wavelengths": 1.53, "electronic_permittivity": 2.33, "refractive_index_at_589_nm": 1.54, "refractive_index_at_589_nm_by_polarisation": {"along c": 1.51, "along b": 1.53, "perpendicular to the bc plane": 1.57}, "birefringence_at_long_wavelengths": 0.053, "birefringence_at_589_nm": 0.056, "abbe_number": 63, "onset_of_direct_absorption_at_1_per_μm_eV": 6.72, "onset_above_band_gap_eV": 0.41, "onset_of_direct_absorption_at_10_per_μm_eV": 7.17, "direct_absorption_at_589_nm_per_μm": 0, "efficiency_of_an_ideal_solar_cell_0.5_μm_thick_by_direct_absorption_percent": 0.0}, "ground_state": {"method": "r²SCAN+U", "program": "dft", "energy_above_hull_meV_per_atom": 44, "magnetic_order": "antiferromagnetic"}, "notes_on_the_results": {"notes": ["Every transition is moved up by 1.11 eV, which makes the least direct gap 6.37 eV, as in HSE06. The band gap in HSE06 is 6.31 eV, and without phonons nothing is absorbed between the two.", "The transition across r²SCAN+U's least direct gap, at the zone-boundary point k = (1, 0, 0), is forbidden or nearly so: its Kane energy 2|p|²/m is under 0.01 eV. The first transition at that point whose mean Kane energy is 1 eV or more lies 2.47 eV higher.", "Direct absorption that is under 1 per μm, but can still matter in a thick piece, begins at the least direct gap of 6.37 eV.", "Some polarisation reaches 1 per μm at 6.66 eV, and at 6.99 eV all of them do, a spread of 0.33 eV. The first polarisation lies nearly perpendicular to the ab plane and the last along b, 90° apart.", "Up to 13 eV, the mean ε₂, smoothed by 0.1 eV, has peaks of 0.76 at 7.3 eV, 1.2 at 8.1 eV, 3.2 at 9.0 eV and 2.4 at 11.2 eV."]}, "run_times": {"this_property": ["HSE06 single point with band energies (14 atoms, 45 k-points, bands at 6 k-points, spin-polarised): 39 s on 16 vCPUs (AMD EPYC).", "r²SCAN+U single point with independent-particle optics (14 atoms, 245 k-points, 124 bands, k·p interpolation between the k-points, spin-polarised): 79 s on 16 vCPUs (AMD EPYC).", "r²SCAN+U single point with independent-particle optics (14 atoms, 245 k-points, 1 k-point for the optics, 46 empty bands, spin-polarised): 52 s on 16 vCPUs (AMD EPYC).", "Together these used 45 vCPU-minutes."]}}